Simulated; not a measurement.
{"formula": "Sc2Hf2Zr5", "space_group": "C2/m", "property": "optical response and colour of a metal", "method": {"name": "r²SCAN", "program": "dft", "known_error": "In our tests on 21 metals, its reflectance near 633 nm missed the measured one by 4 percentage points in the median, but by 19 to 28 in copper, TiN and AuAl₂, and in an earlier test by 38 in VN."}, "notes": ["The spectrum is that of independent particles, without local fields or spin–orbit coupling. The free electrons' damping isn't calculated, but taken as 0.1 eV. The transitions between bands are smeared by 0.1 eV, and their lifetimes, which would smooth peaks and dips, are left out.", "A reflectance is a flat surface's at normal incidence, and the colour is that of its mirror reflection in daylight. They and ε are means over polarisations. The film is free-standing and has that mean ε, and the sunlight is AM1.5G. The sphere is far smaller than the wavelength, and a value for a range is a mean over photon energy.", "The lowest plasmon is taken as the first energy at which ε₁ rises through zero with an ε₂ under 2, or under 5 if that zero is sharp. The strongest peak of energy loss can lie far higher. Over 8 eV ε₁ often grazes zero, so the plasmon can be many eV wide, and another zero could have counted. Its energy hasn't been tested against measurement."], "values": {"unscreened_plasma_energy_of_free_electrons_eV": 3.7, "least_unscreened_plasma_energy_over_polarisations_eV": 3.07, "polarisation_of_plasmon_and_onset": "in the direction in which the crystal conducts best", "lowest_plasmon_eV": 15.84, "interband_onset_eV": null, "reflectance_percent": {"450 nm": 49, "550 nm": 53, "633 nm": 59, "650 nm": 60}, "permittivity_at_633_nm": {"ε1": -6.2, "ε2": 16}, "interband_ε2": {"0.5 eV": 85, "0.75 eV": 48, "1 eV": 40, "1.25 eV": 32, "1.5 eV": 24, "2 eV": 16, "3 eV": 14, "5 eV": 6.7}, "plasmonic_quality_−ε1/ε2_at_633_nm": 0.38, "colour_CIELAB": {"L*": 78, "a*": 3, "b*": 4, "C*": 5}, "sunlight_absorbed_by_an_opaque_piece_percent": 37, "daylight_through_a_10_nm_film_percent": 29, "width_of_hyperbolic_range_eV": 0.0, "absorption_of_a_small_sphere_in_water_um2_per_um3": {"400 to 700 nm": 18, "700 to 1350 nm": 4.9}, "mean_interband_ε2_from_800_to_2500_nm": 42}, "structure": {"cell": {"a": 16.622, "b": 3.209, "c": 9.621, "beta": 125.09}, "sites": [["Sc", "4i", 0.445, 0, 0.6682], ["Hf", "4i", 0.3321, 0, 0.0026], ["Zr", "2a", 0, 0, 0], ["Zr", "4i", 0.1173, 0, 0.6761], ["Zr", "4i", 0.222, 0, 0.3318]], "relaxed_in": "r²SCAN", "starting_structure": "a calculated one from the Alexandria database"}, "ground_state": {"method": "r²SCAN", "program": "dft", "energy_above_hull_meV_per_atom": 90, "magnetic_order": "none"}, "notes_on_the_results": {"notes": ["The free electrons' plasma energy is 3.70 eV (4.4 along b, 3.5 at 7° from c and 3.1 nearly perpendicular to the bc plane). The plasmon is given for light polarised in the direction in which the crystal conducts best. That polarisation's ε₁ first rises through zero at 7.84 eV, but with an ε₂ of 2.5 that is too damped to count as a plasmon. With such a loss a zero counts only if its width is under a fifth of its energy, and this one's width is 5.18 eV. The lowest zero that is sharp, or has little loss, is the plasmon at 15.84 eV.", "For light polarised in the direction in which the crystal conducts best, the ε₂ of the transitions between bands is already over 1 at 0.3 eV, the lowest energy that is looked at, so no onset is given. A clear window, in which it stays under 1 just above the plasmon, is looked for only where the plasmon lies under 5 eV.", "The absorption of a small sphere of it in water has no strong, clear peak between 0.5 and 5 eV, but rises to 76 μm² per μm³ by 5 eV. The sphere's plasmon needs ε₁ near −3.5 and a small ε₂.", "From 7.84 eV to 7.92 eV, ε₁ is negative for one polarisation and positive for another. But to count as hyperbolic it has to be larger in size than ε₂ in both, and no such range is 0.05 eV wide. Within that stretch it comes nearest at 7.89 eV, where ε is −0.08 + 2.3i at 16° from a and 0.07 + 1.9i at 19° from c."]}, "run_times": {"this_property": ["r²SCAN single point with independent-particle optics (9 atoms, 320 k-points, 160-point k-mesh for the optics, 173 bands, k·p interpolation between the k-points): 72 s on 16 vCPUs (AMD EPYC)."]}}